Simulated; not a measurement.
{"formula": "Tl2CdFeF6", "space_group": "Immm", "property": "band gap", "method": {"name": "HSE06, without phonons or spin–orbit coupling, but for the values that name the coupling", "program": "dft", "known_error": "In our tests on 44 magnetic insulators of 3d metals, HSE06 missed the measured gap, mostly an edge of absorption, by 0.7 eV on average, and was usually too wide."}, "notes": ["Whether the gap is direct is judged in the zone of the magnetic cell, which is twice as large as the crystal's primitive cell and folds its bands.", "That is with the moments along c, and is only an estimate, since a magnet's band edges may be other states in the two methods.", "The remaining notes are on the crystal's structure and ground state.", "r²SCAN+U can choose the wrong magnetic order, or give one to a crystal that really has none."], "structure": {"cell": {"a": 5.997, "b": 6.1, "c": 8.638}, "sites": [["Tl", "4i", 0, 0, 0.2507], ["Cd", "2b", 0, 0.5, 0.5], ["Fe", "2d", 0.5, 0, 0.5], ["F", "4j", 0.5, 0, 0.2561], ["F", "8n", 0.2363, 0.2561, 0]], "relaxed_in": "r²SCAN+U (U = 2.5 eV on Fe)", "starting_structure": "a calculated one from the Alexandria database"}, "values": {"band_gap_eV": 2.31, "gap_type": "direct", "least_direct_gap_eV": 2.31, "band_gap_with_spin_orbit_eV": 2.16, "sizes_of_the_largest_moments_within_atomic_spheres_μB": {"Fe": 3.49}}, "ground_state": {"method": "r²SCAN+U", "program": "dft", "energy_above_hull_meV_per_atom": 0, "band_gap_eV": 1.81, "band_gap_with_spin_orbit_eV": 1.66, "magnetic_order": "antiferromagnetic"}, "notes_on_the_results": {"notes": ["The gap with spin–orbit coupling is HSE06's, less the 0.15 eV that the coupling takes from the gap in r²SCAN+U on this structure."]}, "run_times": {"this_property": ["HSE06 single point with band energies (20 atoms, 30 k-points, bands at 4 k-points, spin-polarised): 70 s on 16 vCPUs (Intel Xeon)."]}}